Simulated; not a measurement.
{"formula": "KSn4(PO4)3", "space_group": "R3c", "property": "large polarons", "method": {"name": "r²SCAN, by Fröhlich's model and Feynman's solution of it, from the band masses, the Born charges and the vibrations at Γ", "program": "dft", "known_error": "In our tests on six simple semiconductors and halides, the electrons' coupling lay within 20% of the value that follows from measurements in five (listed by Devreese, arXiv:cond-mat/0004497) and was half of it in CuCl (whose measured phonon we took from memory), and holes, edges of d or f bands and compounds of Pb, Bi or Po weren't tested."}, "notes": ["Spin–orbit coupling is left out. Where an edge is made of the levels of Sn, other than s levels, it can change that carrier's mass severalfold, and the other values change with the mass.", "Masses are in electron masses, at the polar phonons' energy from each band edge, and α is the Fröhlich coupling. The model leaves out short-range forces, which can trap a carrier whatever its α.", "The remaining notes are on the crystal's structure and ground state.", "The gap in r²SCAN is typically 20 to 30% too narrow, by our tests."], "caution": "Some of these results are doubtful; see the notes after them.", "structure": {"cell": {"a": 9.829, "c": 24.57}, "sites": [["K", "6a", 0, 0, -0.0007], ["Sn", "6a", 0, 0, 0.1492], ["Sn", "18b", 0.1593, 0.409, 0.453], ["P", "18b", 0.005, 0.4703, 0.2494], ["O", "18b", 0.0114, 0.4681, 0.6932], ["O", "18b", 0.0381, 0.2504, 0.9137], ["O", "18b", 0.1119, 0.3712, 0.1266], ["O", "18b", 0.1673, 0.4907, 0.2634]], "relaxed_in": "r²SCAN", "starting_structure": "a measured one from the Crystallography Open Database"}, "values": {"electron_frohlich_coupling": 3.55, "electron_polaron_binding_meV": 197, "electron_polaron_mass_m_e": 4.0, "hole_frohlich_coupling": 5.09, "hole_polaron_binding_meV": 288, "hole_polaron_mass_m_e": null, "mean_longitudinal_polar_phonon_meV": 53}, "ground_state": {"method": "r²SCAN", "program": "dft", "energy_above_hull_meV_per_atom": 0, "magnetic_order": "none"}, "notes_on_the_results": {"notes": ["ε∞ is 3.28 and ε₀ is 6.82, and 1/ε∞ − 1/ε₀, as a mean over directions, is 0.158. The longitudinal polar modes that screen most lie between 20 and 138 meV. One mean stands for them only roughly.", "Electrons, at Γ: the conductivity mass is 1.8, and α uses ⟨√m⟩² = 1.6, over 3 bands. Summed over the polar modes, α is 3.55, and with a mean phonon of 53 meV the length √(ħ/2mω) is 6.6 Å. The polaron is bound by 197 meV, and its mass is 4.0. The bands' mixing, which is left out, would make the polaron heavier. By direction and band, the masses run from about 0.63 to 3.0 or more, so one mass stands for them only roughly.", "Holes, at Γ: the conductivity mass is 3.5, and α uses ⟨√m⟩² = 3.3, over 2 bands. Summed over the polar modes, α is 5.09, and with a mean phonon of 52 meV the length √(ħ/2mω) is 4.7 Å. The polaron is bound by 288 meV, and its mass is 19. With the band's anisotropy, the coupling is taken to add to the polaron's mass as α = 5.62 would in a round band. The bands' mixing, which is left out, would make the polaron heavier. By direction and band, the masses run from about 1.5 to 5.5 or more, so one mass stands for them only roughly. The polaron's mass counts as no value, since at so strong a coupling it rises steeply with any error in α, and the carrier may trap itself."]}, "run_times": {"this_property": ["r²SCAN DFPT Γ-point phonons, permittivity and Born charges with their ground state (40 atoms, 16 k-points, further k-points of its own for the field's response): 5.3 min on 16 vCPUs (Intel Xeon).", "r²SCAN single point with band energies (40 atoms, 16 k-points, bands at 56 k-points): 87 s on 16 vCPUs (Intel Xeon).", "Together these used 1.8 vCPU-hours."]}}